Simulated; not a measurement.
{"material": "amorphous Si₄O₅N₂", "defect": "H in place of O", "method": "These results are calculated by density functional theory, in the hybrid HSE06 unless a key names another functional. The film is modelled by 6 periodic cells, with no surface, which were chosen from 32 for a low energy, a wide gap and few dangling bonds. First learned NEP potentials quenched them from the melt at about 4 K/ps and a chosen density, with springs against gas molecules, and the learned PET-MAD-S 1.6 annealed those. r²SCAN then aged each by keeping whichever of over 100 local disturbances lowered it, and r²SCAN+rVV10 relaxed it to zero stress. Plain r²SCAN then relaxed its atoms once more. Each site is a random O atom of a cell. The film only relaxes about the defect, and isn't melted or annealed with it, so an impurity that was there during growth may be bonded otherwise. Our plane-wave PAW DFT code relaxed each charge at fixed volume and spin, first in r²SCAN (500 eV) from distorted starts and from the neighbouring charges' structures, and then in HSE06 (450 eV) from the best of those, at the k-point (¼, ¼, ¼), with Γ too for the band edges. Spin–orbit coupling and zero-point motion are left out. Charged cells have Kumagai and Oba's correction, and vertical levels that of Gake et al., both in our own code, with the film's dielectric constants from perturbation theory in r²SCAN, at Γ in one to three of its cells.", "known_error": "In our tests, mostly on vacancies, H and main-group guests in oxides and nitrides, a site's thermodynamic level in HSE06 moved by 0.05 eV in VASP at the same structures (root mean square), by 0.2 in a cell four times as large, and by 0.2 with 60% more starts, which moved a mean of six sites by 0.1. Most hardly moved, and a few by 1 eV or more. Those starts moved HSE06's vertical levels by 0.4 eV, and formation energies in both HSE06 and r²SCAN by 0.2, apart from two sites in Si₃N₄. Where we compared them, HSE06's gaps of such cells lay from about 1.5 eV under measured ones (SiO₂ and AlN) to about 1 over (Nb₂O₅), so whether a level near an edge is in a real film's gap isn't settled.", "check_against_measurements": "We found no measured level of an identified defect in an amorphous nitride. In HSE06, eleven vertical levels in amorphous oxides were 0.9 eV from measured absorption, photoemission and detrapping energies (root mean square), which misses our bar of 0.6, though an absorption also has the attraction that these leave out. The error in a change was 1.2 eV, against 2.1 for predicting none. HSE06's thermodynamic levels in two silicate glasses failed against redox potentials in melts: under 80% of pairs were in order, and changes were worse than predicting none. A melt compensates each charge and these cells don't, and the errors follow the defect's charge, by about 1 eV for each unit.", "warnings": ["Some of these results are doubtful; see the notes after them."], "definitions": "A level is the Fermi level at which two relaxed charges are equal in energy, whatever barrier lies between them. A vertical level keeps the atoms of its first charge, and has no attraction between electron and hole. Each method's edges are its own highest filled and lowest empty levels of the same cell with nothing added. They can be tail states, and they and the film's own traps can lie on the miscoordinated atoms that a fast quench leaves. U is the level at which a charge gains an electron less that at which it loses one. It is given only at sites where every carrier is on or beside the defect, so its mean needn't be the difference of the mean levels. A carrier counts as spread if under about half of it lies in a sphere of 15 atoms' volume. So small a cell can't hold a shallow, hydrogen-like state. A state with no unpaired electron is spin-restricted. Each method has its own state of each charge, which is the lowest that it found, except that one with a spread carrier has to be 0.7 eV lower to count, and one with a carrier trapped elsewhere 0.5 eV. Charges that weren't tried can be lower, as the film itself can trap further carriers. A bond is any contact within 0.45 Å of the covalent radii's sum that no third atom bridges at over 80°. Formation energies have the Fermi level at the method's own valence edge, and exchange atoms with H₂ molecules and O₂ molecules. They leave out what the glass itself gained, where undoing the defect shows a gain.", "charges_tried": ["+1", "0", "−1"], "sites": 6, "levels": [{"charges": "+1/0", "above_valence_edge_in_hse06_ev": {"mean": 2.69, "standard_deviation": 0.98, "sites": 6}, "below_conduction_edge_in_hse06_ev": {"mean": 2.76, "standard_deviation": 0.8, "sites": 6}, "above_valence_edge_by_site_in_hse06_ev": [2.55, 2.36, 2.0, 4.03, 1.5, 3.71], "above_valence_edge_in_r2scan_ev": {"mean": 1.97, "standard_deviation": 0.97, "sites": 6}, "notes_on_hse06": ["At 3 of the 6 sites the spin changes on the atoms beside the H, and hardly on the H itself."]}, {"charges": "0/−1", "above_valence_edge_in_hse06_ev": {"mean": 3.06, "standard_deviation": 0.65, "sites": 6}, "below_conduction_edge_in_hse06_ev": {"mean": 2.39, "standard_deviation": 0.69, "sites": 6}, "above_valence_edge_by_site_in_hse06_ev": [4.04, 2.99, 3.27, 2.03, 3.17, 2.88], "above_valence_edge_in_r2scan_ev": {"mean": 2.41, "standard_deviation": 0.64, "sites": 6}, "notes_on_hse06": ["At 3 of the 6 sites the spin changes on the atoms beside the H, and hardly on the H itself."]}, {"charges": "+1/−1", "above_valence_edge_in_hse06_ev": {"mean": 2.88, "standard_deviation": 0.39, "sites": 6}, "below_conduction_edge_in_hse06_ev": {"mean": 2.58, "standard_deviation": 0.14, "sites": 6}, "above_valence_edge_by_site_in_hse06_ev": [3.3, 2.67, 2.63, 3.03, 2.34, 3.29], "above_valence_edge_in_r2scan_ev": {"mean": 2.19, "standard_deviation": 0.38, "sites": 6}}], "vertical_levels": [{"from_charge": "+1", "to_charge": "0", "above_valence_edge_in_hse06_ev": {"mean": 3.6, "standard_deviation": 0.47, "sites": 3}, "below_conduction_edge_in_hse06_ev": {"mean": 1.77, "standard_deviation": 0.43, "sites": 3}, "above_valence_edge_by_site_in_hse06_ev": [3.95, null, 3.79, null, 3.06, null], "notes_on_hse06": ["At 3 of the 6 sites there is no value, as a carrier lay away from the defect, the orbital nearest the gap wasn't the defect's, the changed state wasn't found on it, or a calculation failed. The mean leaves such sites out."]}, {"from_charge": "0", "to_charge": "+1", "above_valence_edge_in_hse06_ev": {"mean": 0.57, "standard_deviation": 0.6, "sites": 6}, "below_conduction_edge_in_hse06_ev": {"mean": 4.88, "standard_deviation": 0.36, "sites": 6}, "above_valence_edge_by_site_in_hse06_ev": [0.84, 0.66, -0.15, 1.22, -0.17, 1.05], "notes_on_hse06": ["At 2 of the 6 sites it lies within the valence band."]}, {"from_charge": "0", "to_charge": "−1", "above_valence_edge_in_hse06_ev": {"mean": 5.1, "standard_deviation": 0.44, "sites": 6}, "below_conduction_edge_in_hse06_ev": {"mean": 0.35, "standard_deviation": 0.33, "sites": 6}, "above_valence_edge_by_site_in_hse06_ev": [5.31, 4.95, 4.89, 5.82, 4.52, 5.13], "notes_on_hse06": ["At 1 of the 6 sites it lies within the conduction band."]}, {"from_charge": "−1", "to_charge": "0", "above_valence_edge_in_hse06_ev": {"mean": 1.22, "standard_deviation": 0.73, "sites": 2}, "below_conduction_edge_in_hse06_ev": {"mean": 3.98, "standard_deviation": 0.9, "sites": 2}, "above_valence_edge_by_site_in_hse06_ev": [null, 0.71, null, null, 1.74, null], "notes_on_hse06": ["At 4 of the 6 sites there is no value, as a carrier lay away from the defect, the orbital nearest the gap wasn't the defect's, the changed state wasn't found on it, or a calculation failed. The mean leaves such sites out."]}], "u_by_charge_in_hse06_ev": {"0": {"mean": 0.37, "standard_deviation": 1.47, "sites": 6}}, "states_in_hse06": [{"charge": "+1", "sites_where_it_is_the_lowest_of_the_charges_tried_somewhere_in_the_gap": 6, "sites_by_unpaired_electrons": {"0": 6}, "bonds_of_the_added_H": {"Si": {"mean_number": 1.5, "mean_length_angstrom": 1.67}, "N": {"mean_number": 0.2, "mean_length_angstrom": 1.01}}, "formation_energy_in_hse06_ev": {"mean": 3.32, "standard_deviation": 0.93, "sites": 6}, "formation_energy_in_r2scan_ev": {"mean": 4.13, "standard_deviation": 0.88, "sites": 6}}, {"charge": "0", "sites_by_where_its_carriers_lie": {"on or beside the defect": 6}, "sites_where_it_is_the_lowest_of_the_charges_tried_somewhere_in_the_gap": 4, "sites_by_unpaired_electrons": {"1": 6}, "sites_by_element_with_most_spin": {"Si": 6}, "spin_on_the_added_H_where_the_state_has_unpaired_electrons": {"mean": 0.15, "standard_deviation": 0.03, "sites": 6}, "bonds_of_the_added_H": {"Si": {"mean_number": 0.8, "mean_length_angstrom": 1.48}, "N": {"mean_number": 0.2, "mean_length_angstrom": 1.02}}, "formation_energy_in_hse06_ev": {"mean": 6.01, "standard_deviation": 0.79, "sites": 6}, "formation_energy_in_r2scan_ev": {"mean": 6.09, "standard_deviation": 0.75, "sites": 6}}, {"charge": "−1", "sites_by_where_its_carriers_lie": {"on or beside the defect": 6}, "sites_where_it_is_the_lowest_of_the_charges_tried_somewhere_in_the_gap": 6, "sites_by_unpaired_electrons": {"0": 6}, "bonds_of_the_added_H": {"Si": {"mean_number": 1.0, "mean_length_angstrom": 1.47}}, "formation_energy_in_hse06_ev": {"mean": 9.07, "standard_deviation": 0.92, "sites": 6}, "formation_energy_in_r2scan_ev": {"mean": 8.51, "standard_deviation": 0.89, "sites": 6}}], "film": {"cells": 6, "atoms_in_a_cell": {"N": 20, "O": 50, "Si": 40}, "atoms_of_all_its_cells_by_number_of_bonds_in_r2scan": {"N": {"2": 3, "3": 117}, "O": {"2": 298, "3": 2}, "Si": {"3": 1, "4": 239}}, "density_in_r2scan_rvv10_g_per_cm3": 2.5, "static_dielectric_constant_in_r2scan": 4.69, "electronic_dielectric_constant_in_r2scan": 2.55, "gap_in_hse06_ev": 5.45, "gap_in_r2scan_ev": 4.48, "cells_found_to_trap_one_hole_stably_with_nothing_added_in_hse06": "6 of 6", "level_of_that_hole_above_valence_edge_in_hse06_ev": {"mean": 0.21, "standard_deviation": 0.18, "sites": 6}, "cells_found_to_trap_one_electron_stably_with_nothing_added_in_hse06": "6 of 6", "level_of_that_electron_above_valence_edge_in_hse06_ev": {"mean": 4.62, "standard_deviation": 0.86, "sites": 6}}, "notes_on_the_results": {"warnings": ["HSE06 often shares a hole between two O in silica, as at five of our six sites of Al there, where spin resonance finds it on one."]}, "run_times": ["a batch of r²SCAN relaxations in our DFT code, 97 runs (110 atoms): 12 to 587 s each on 16 vCPUs (AMD EPYC, Intel Xeon).", "a batch of r²SCAN single points in our DFT code, 6 runs (110 atoms): 8 to 16 s each on 16 vCPUs (AMD EPYC).", "a batch of HSE06 relaxations in our DFT code, 32 runs (2 to 110 atoms): 13 to 469 s each on 16 vCPUs (AMD EPYC).", "a batch of HSE06 single points in our DFT code, 12 runs (110 atoms): 26 to 1,817 s each on 16 vCPUs (AMD EPYC, Intel Xeon)."]}